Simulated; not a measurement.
{"film": "amorphous In–Ga oxide (In:Ga = 1:2)", "defect": "one added H", "method": "Plane-wave PAW DFT in VASP 6.6.1, with the potentials In_d, Ga_d_GW, Zn, O and H, at 450 eV, in a periodic amorphous cell of about 72 metal atoms, made self-consistent at the one k-point (¼, ¼, ¼). Each run begins with a rough one in PBEsol, which in a charged cell gives a BRMIX warning, as it starts from neutral atoms. Every run is a single point at a structure that r²SCAN relaxed in our DFT code, in a cell that a learned potential had quenched. A defect's structure is a minimum from a search about one site. It needn't be the lowest there, nor its charge the stable one. The cell has one defect for about 100 O, and a uniform background cancels any charge. Its O are matched to the perfect film's by the least movement, which also names any vacant site, and a distance from the defect is from the nearest of that site and its H. The O K edge is the absorption of X-rays by one O's 1s electron, in the dipole approximation, as the mean of three polarisations. The cell is made self-consistent, without spin, with a whole 1s electron or half of one taken from that O and from the cell, in the meta-GGA r²SCAN or LAK. With that density held, the empty levels are found at four special k-points. A line's energy is its level, plus the cost in total energy of the whole hole in the same functional, plus one constant for each method, which puts crystalline ZnO's highest peak at 537.6 eV, the median of seven published spectra, which span 1.1 eV. Lines are Gaussians, 1 eV wide at half height, and there are no vibrations or excitations of a second electron. Everything is for 528 to 548 eV. The edge is where the cross-section first reaches 0.25 Mb, the mean energy is weighted by it, and a peak is a maximum that stands out by 3% of the highest. An initial-state shift is the depth of r²SCAN's 1s level with no hole, less the mean in the perfect cell. For that, the levels of the half of the atoms that lie furthest from the defect are aligned with the perfect cell's. The O is the hydroxyl's, or at a vacancy the one within 4 Å whose level the vacancy changes most, up or down. It's compared with the O at the same site of the perfect film. A film's spectrum would be the mean over all its O. The initial-state shifts aren't corrected for the charged defect's periodic images or background. In, Ga and Zn count as bonded to O within 2.65, 2.35 and 2.5 Å, and to H within 2.45, 2.2 and 2.25, and H to O within 1.3.", "film's_making": "The film is modelled by 8 cubic, periodic and stoichiometric cells of 180 atoms, with no surface and no hydrogen of their own. A learned potential cooled each from a melt, at 10 K/ps from 1,900 to 700 K, at no pressure. r²SCAN relaxed the cells to zero pressure, though a cube keeps a shear stress of about 1 GPa, and aged them: it put a vacancy (neutral, and +2) or a proton at each O, or a hydride beside each metal atom, relaxed, undid that and relaxed again, and kept any form that was over 0.04 eV lower with no O–O or metal–metal bond. A wider search can still find lower ones. A sputtered or ALD film isn't made so, and its structure may differ.", "known_errors": "At three sites in r²SCAN with a whole hole, a 3×3×3 mesh in place of the four k-points changed the cross-section by 1% on average, and moved the edge and peaks by at most 0.1 eV, though a faint peak can come or go. No larger cell was tried, and no second code has repeated a spectrum.", "lab_check": "Six measured peaks of crystalline β-Ga₂O₃, In₂O₃ and Mg(OH)₂ were compared with our nearest ones. On the scale that we had fixed beforehand, from the highest peaks of ZnO and MgO, r²SCAN's with a whole hole were 1.0 eV off on average, or 30% of the peaks' spacing, which misses our bar of 15%. That matched different peaks of MgO, so after seeing the spectra we set the scale here on ZnO alone. On it the miss is 0.5 eV (15%) with a whole hole in either functional, which is no fresh test. Half a hole does as well on the oxides, but gives no separate first peak in the hydroxide. The heights weren't checked, and we found no measured spectrum of a film like these or of a defect.", "series": "O K edges: added H atoms in amorphous In–Ga oxide (In:Ga = 1:2)", "cell": {"name": "cell 1, site 152", "atoms_with_no_defect": "In24 Ga48 O108", "side_Å": 13.02, "film's_density_g/cm³": 5.82}, "charge": "+1", "hydrogen_is": "a hydroxyl", "atoms_within_4_Å_of_the_defect_or_described_below,_by_their_numbers_in_this_cell,_xyz_in_Å": "H 180: 0.00 0.00 0.00; O 136: 0.02 0.90 -0.41; O 149: 0.30 -1.77 0.03; Ga 26: 1.29 -1.12 -1.50; In 2: 0.00 2.02 1.48; O 107: -2.43 -0.50 -0.42; In 13: -1.42 0.58 -2.00; O 119: 2.58 -0.07 -0.54; O 152: -1.80 0.87 1.76; Ga 38: -1.52 -2.24 0.01; O 95: -0.33 -1.24 -2.45; Ga 37: 2.03 1.76 -0.96; O 89: 1.93 2.29 0.91; O 179: 1.73 0.73 -2.66; Ga 27: -3.21 0.91 0.59; Ga 60: 3.28 -0.92 0.87; O 169: 0.98 3.22 -1.58; O 77: -2.32 -2.37 1.78; O 85: 0.58 -2.43 2.85; In 19: 1.20 -3.54 1.09; O 110: -3.16 2.13 -0.86; O 94: -1.20 3.60 1.07; O 142: 2.92 -2.64 0.38", "about_this_form": ["The perfect film here is a lower form of the cell, to which the search for this defect led."], "O": "atom 136", "is": "a hydroxyl's O", "neighbours_(and_how_many_O_each_metal_has)": "In at 2.16 Å (6 O), In at 2.20 Å (5 O), Ga at 2.26 Å (6 O); H at 0.989 Å", "from_the_defect_Å": 0.99, "in_the_perfect_film": "Ga at 1.94 Å (5 O), In at 2.10 Å (6 O), Ga at 2.13 Å (6 O), In at 2.14 Å (5 O)", "moved_from_there_Å": 0.2, "initial-state_shift_in_r²SCAN_eV": 0.68, "of_which_the_change_from_the_perfect_film_eV": 1.03, "absorption_in_the_perfect_film": {"cross-section_in_Mb_at_every_0.5_eV_from_528_eV": {"r²SCAN, whole hole": "0.00 0.00 0.00 0.00 0.00 0.01 0.03 0.12 0.31 0.52 0.65 0.67 0.58 0.44 0.43 0.54 0.64 0.76 0.94 1.08 1.12 1.19 1.20 1.02 0.83 0.72 0.64 0.54 0.49 0.47 0.41 0.33 0.29 0.27 0.26 0.23 0.22 0.23 0.22 0.21 0.21", "r²SCAN, half a hole": "0.00 0.00 0.00 0.00 0.01 0.02 0.07 0.18 0.32 0.47 0.65 0.76 0.64 0.46 0.43 0.48 0.51 0.54 0.68 0.97 1.27 1.42 1.47 1.37 1.19 1.02 0.91 0.84 0.76 0.67 0.54 0.45 0.39 0.35 0.30 0.28 0.28 0.27 0.24 0.23 0.25", "LAK, whole hole": "0.00 0.00 0.00 0.00 0.00 0.01 0.05 0.17 0.35 0.49 0.59 0.60 0.52 0.41 0.43 0.56 0.66 0.74 0.91 1.04 1.07 1.14 1.14 0.97 0.79 0.70 0.64 0.56 0.49 0.46 0.39 0.32 0.28 0.27 0.26 0.23 0.22 0.22 0.22 0.21 0.21"}, "peaks_in_eV_(and_Mb)": {"r²SCAN, whole hole": "533.3 (0.68), 538.8 (1.22)", "r²SCAN, half a hole": "533.5 (0.76), 538.9 (1.47)", "LAK, whole hole": "533.3 (0.61), 538.7 (1.16)"}, "edge_eV": {"r²SCAN, whole hole": 531.86, "r²SCAN, half a hole": 531.75, "LAK, whole hole": 531.73}, "mean_energy_eV": {"r²SCAN, whole hole": 538.64, "r²SCAN, half a hole": 539.03, "LAK, whole hole": 538.64}}, "absorption_with_the_defect": {"cross-section_in_Mb_at_every_0.5_eV_from_528_eV": {"r²SCAN, whole hole": "0.00 0.00 0.00 0.00 0.00 0.00 0.00 0.00 0.01 0.04 0.13 0.33 0.52 0.63 0.64 0.68 0.75 0.93 1.22 1.33 1.23 1.01 0.89 0.99 1.11 1.04 0.84 0.67 0.54 0.49 0.45 0.39 0.36 0.35 0.32 0.29 0.27 0.26 0.26 0.28 0.31", "r²SCAN, half a hole": "0.00 0.00 0.00 0.00 0.00 0.00 0.00 0.00 0.02 0.06 0.17 0.30 0.44 0.59 0.62 0.54 0.50 0.55 0.68 0.83 1.02 1.16 1.21 1.27 1.38 1.41 1.33 1.12 0.90 0.79 0.68 0.58 0.52 0.47 0.41 0.36 0.33 0.31 0.31 0.33 0.35", "LAK, whole hole": "0.00 0.00 0.00 0.00 0.00 0.00 0.00 0.00 0.01 0.04 0.14 0.32 0.48 0.57 0.62 0.69 0.77 0.92 1.22 1.32 1.19 0.96 0.82 0.90 1.07 1.04 0.84 0.68 0.55 0.48 0.47 0.41 0.37 0.34 0.31 0.28 0.27 0.26 0.26 0.28 0.30"}, "peaks_in_eV_(and_Mb)": {"r²SCAN, whole hole": "537.4 (1.33), 540.1 (1.12)", "r²SCAN, half a hole": "534.8 (0.62), 540.4 (1.42)", "LAK, whole hole": "537.4 (1.33), 540.2 (1.09)"}, "edge_eV": {"r²SCAN, whole hole": 533.31, "r²SCAN, half a hole": 533.32, "LAK, whole hole": 533.31}, "mean_energy_eV": {"r²SCAN, whole hole": 539.35, "r²SCAN, half a hole": 540.05, "LAK, whole hole": 539.38}}, "change_from_the_perfect_film_eV": {"edge": {"r²SCAN, whole hole": 1.46, "r²SCAN, half a hole": 1.57, "LAK, whole hole": 1.57}, "mean energy": {"r²SCAN, whole hole": 0.71, "r²SCAN, half a hole": 1.02, "LAK, whole hole": 0.73}}, "run_times": ["r²SCAN ground state, with core levels and field gradients, in VASP, 2 runs (180 to 181 atoms): 669 to 1,146 s each on 16 vCPUs (AMD EPYC, Intel Xeon).", "r²SCAN single point with a core hole, and its absorption at that density, in VASP, 2 runs (180 to 181 atoms): 1,647 to 2,719 s each on 16 vCPUs (AMD EPYC).", "r²SCAN single point with half a core hole, and its absorption at that density, in VASP, 2 runs (180 to 181 atoms): 2,793 to 4,759 s each on 16 vCPUs (AMD EPYC, Intel Xeon).", "LAK single point with a core hole, and its absorption at that density, in VASP, 2 runs (180 to 181 atoms): 2,217 to 3,349 s each on 16 vCPUs (AMD EPYC, Intel Xeon).", "LAK ground state, with core levels and field gradients, in VASP, 2 runs (180 to 181 atoms): 587 to 861 s each on 16 vCPUs (AMD EPYC, Intel Xeon)."]}